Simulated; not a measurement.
{"film": "amorphous In–Ga–Zn oxide (In:Ga:Zn = 2:3:1)", "defect": "one H in an oxygen vacancy", "method": "Plane-wave PAW DFT in VASP 6.6.1, with the potentials In_d, Ga_d_GW, Zn, O and H, at 450 eV, in a periodic amorphous cell of about 72 metal atoms, made self-consistent at the one k-point (¼, ¼, ¼). Each run begins with a rough one in PBEsol, which in a charged cell gives a BRMIX warning, as it starts from neutral atoms. Every run is a single point at a structure that r²SCAN relaxed in our DFT code, in a cell that a learned potential had quenched. A defect's structure is a minimum from a search about one site. It needn't be the lowest there, nor its charge the stable one. The cell has one defect for about 100 O, and a uniform background cancels any charge. Its O are matched to the perfect film's by the least movement, which also names any vacant site, and a distance from the defect is from the nearest of that site and its H. r²SCAN and LAK are meta-GGAs, and HSE06 is a screened hybrid. A shift is a core electron's binding energy, as XPS sees it, less its element's mean in the perfect cell. An initial-state shift has no hole, and is that of the depth of r²SCAN's 1s level, for the metals too. A shift with the hole comes from the cost in total energy of taking an electron from one atom's O 1s, In 3d, Ga 2p or Zn 2p shell and out of the cell, while the valence electrons relax, without spin, and the atoms and the other core electrons are held. That cost less the 1s level's depth is set against its mean over eight O, or two atoms of that metal, drawn at random from the perfect cell, and the difference is added to the initial-state shift. A defect's cell is aligned with the perfect one on the levels of the half of the atoms that lie furthest from the defect. The atoms described are any hydroxyl's O, the nearest metal to any H on metal and, where electrons are trapped, the nearby metal or pair of metals whose spheres gain most s electrons in r²SCAN. Beside an H, those must also match the metals that hold the electrons in our DFT code. If that leaves no O or no metal, the most changed one is added, which is that within 4 Å whose 1s level the defect moves most, up or down. In, Ga and Zn count as bonded to O within 2.65, 2.35 and 2.5 Å, and to H within 2.45, 2.2 and 2.25, and H to O within 1.3.", "film's_making": "The film is modelled by 8 cubic, periodic and stoichiometric cells of 174 atoms, with no surface and no hydrogen of their own. A learned potential cooled each from a melt, at 10 K/ps from 1,900 to 700 K, at no pressure. r²SCAN relaxed the cells to zero pressure, though a cube keeps a shear stress of about 1 GPa, and aged them: it put a vacancy (neutral, and +2) or a proton at each O, or a hydride beside each metal atom, relaxed, undid that and relaxed again, and kept any form that was over 0.04 eV lower with no O–O or metal–metal bond. A wider search can still find lower ones. A sputtered or ALD film isn't made so, and its structure may differ.", "known_errors": "An initial-state shift can have the wrong sign beside a defect: in our first 450 or so defects, r²SCAN's hole added 0.4 to 1.0 eV at a hydroxyl, and took 0.3 to 1.0 eV from a metal with trapped electrons, 0.2 ± 0.1 from a hydride's metal and 0.1 ± 0.2 from an O beside a vacancy. Beside a charged defect that was alone, with no free carriers, the shifts would be roughly 0.2 eV higher for each positive charge and lower for each negative one, which can be 100% of them, and that isn't added. The few drawn atoms leave the zero of the shifts with a hole unsure by about 0.04 eV, or 8% of a shift of 0.5 eV. In five defects' cells, a cutoff of 600 eV or four k-points moved r²SCAN's shifts by at most 0.01 eV, or 2% of their mean size. Between gases, such shifts were within about 5% of those of PySCF with all electrons, though each metal had only two or three gases. No larger cell was tried, and no second code has repeated a film.", "lab_check": "Against hydroxyls' measured O 1s shifts in eight crystalline hydroxides and oxyhydroxides, r²SCAN's were 14% (0.16 eV) off on average, mostly too small, which passes our bar of 25%. LAK's and HSE06's were 12% off. In amorphous InGaZnO₄, ZnGa₂O₄ and ZnAl₂O₄, seven separations of O 1s from a metal's line, less the same in that metal's own oxide, were 92% (0.23 eV) off in r²SCAN, which misses that bar, though the sources themselves scatter by 0.1 to 0.3 eV. The shifts of metal–metal bonds in GaSe and InSe had the right sign and were 33% too small, but are too few for a test. No shift at a vacancy or a hydride was checked.", "series": "XPS shifts: single H atoms in oxygen vacancies in amorphous In–Ga–Zn oxide (In:Ga:Zn = 2:3:1)", "cell": {"name": "cell 2, site 117", "atoms_with_no_defect": "In24 Ga36 Zn12 O102", "side_Å": 12.98, "film's_density_g/cm³": 5.81}, "charge": "+1", "hydrogen_is": "H on metal", "metals_about_the_vacant_site_in_the_perfect_film": "InGa2", "atoms_within_4_Å_of_the_defect_or_described_below,_by_their_numbers_in_this_cell,_xyz_in_Å": "the vacant site: 0.08 -0.20 -0.17; H 173: 0.00 0.00 0.00; Ga 45: -0.91 -0.10 1.32; In 7: -1.08 0.96 -1.65; O 85: -2.46 0.39 -0.01; O 129: 0.74 0.18 2.47; O 79: -0.10 2.61 -0.86; O 123: -1.46 -1.05 -2.29; Ga 29: -0.15 -2.40 -2.02; O 107: -1.53 -1.76 1.81; O 102: 2.07 0.84 -2.13; O 135: 2.88 -1.04 0.78; O 114: 1.61 -2.03 -2.10; O 96: -0.73 -3.19 -0.50; Ga 55: 2.91 -2.02 -0.78; O 104: -1.78 0.70 2.93; Ga 41: 2.23 -1.08 2.55; Zn 60: -3.26 -1.01 -1.28; Ga 46: 1.71 1.83 2.72; O 92: 1.27 -2.65 2.36; In 13: -0.44 -3.56 1.50; O 106: -0.31 1.29 -3.67; In 20: 1.80 2.90 -1.75; O 98: 1.06 3.27 1.81", "about_this_form": ["The film doesn't go back once this defect is undone, so its changes include a lasting rearrangement."], "atoms": [{"line": "O 1s of atom 107", "is": "the most changed O within 4 Å", "neighbours_(and_how_many_O_each_metal_has)": "Ga at 1.84 Å (4 O), In at 2.04 Å (6 O), In at 2.13 Å (6 O)", "from_the_defect_Å": 2.95, "in_the_perfect_film": "Ga at 1.86 Å (5 O), In at 2.09 Å (6 O), Zn at 2.22 Å (4 O), In at 2.25 Å (6 O)", "moved_from_there_Å": 0.22, "initial-state_shift_in_r²SCAN_eV": -0.4, "of_which_the_change_from_the_perfect_film_eV": -0.35, "shift_with_the_hole_eV": {"r²SCAN": -0.3, "LAK": -0.3, "HSE06": -0.31}}, {"line": "Ga 2p of atom 45", "is": "the nearest metal to an H on metal", "neighbours": "O at 1.84, 2.00, 2.03 and 2.10 Å; H at 1.61 Å; nearest metal In at 3.08 Å", "from_the_defect_Å": 1.61, "in_the_perfect_film": "O at 1.84, 1.86, 1.99, 2.05 and 2.10 Å; nearest metal In at 3.05 Å", "moved_from_there_Å": 0.13, "initial-state_shift_in_r²SCAN_eV": 0.39, "of_which_the_change_from_the_perfect_film_eV": -0.03, "shift_with_the_hole_eV": {"r²SCAN": 0.28, "LAK": 0.27, "HSE06": 0.26}}], "other_atoms_within_4_Å": {"columns": "the atom (and its neighbours), its distance from the defect in Å, its initial-state shift in r²SCAN, and the change in that from the perfect film, in eV", "rows": ["In 7 (5 O and 1 H, was 6 O) 2.19 -0.09 0.23", "O 85 (InGa2Zn) 2.49 0.38 -0.01", "O 129 (InGa3) 2.59 0.30 -0.17", "O 79 (In2Ga) 2.75 -0.21 -0.05", "O 123 (InGaZn2) 2.75 0.11 -0.08", "Ga 29 (4 O) 2.89 -0.18 -0.08", "O 102 (InGaZn) 2.98 -0.32 -0.08", "O 135 (Ga2Zn) 3.07 -0.42 -0.06", "O 114 (Ga2Zn) 3.07 0.16 0.08", "O 96 (InGa2) 3.12 -0.40 -0.15", "Ga 55 (4 O) 3.42 -0.20 0.00", "O 104 (In2Ga2) 3.50 0.47 -0.17", "Ga 41 (5 O) 3.56 -0.17 -0.15", "Zn 60 (5 O, was 4 O) 3.62 0.18 -0.10", "Ga 46 (4 O) 3.69 0.34 -0.16", "O 92 (InGa2) 3.72 -0.54 -0.06", "In 13 (6 O) 3.79 -0.46 0.00", "O 106 (In2GaZn) 3.82 -0.15 -0.17", "In 20 (5 O) 3.84 0.10 -0.08", "O 98 (InGa2) 3.88 -0.07 -0.10"]}, "initial-state_shifts_in_r²SCAN_of_the_cell's_101_O": {"mean_change_from_the_perfect_film_of_the_13_within_4_Å_eV": -0.11, "greatest_eV": {"here": 0.85, "at_the_same_sites_in_the_perfect_film": 1.0}, "number_over_+0.8_eV": {"here": 1, "at_the_same_sites_in_the_perfect_film": 1}}, "rough_addition_to_the_shifts_beside_the_defect_if_it_were_alone,_with_no_background_or_free_carriers,_as_a_point_charge_in_the_film's_calculated_static_permittivity_eV": 0.2, "mean_seconds_for_one_hole_on_16_vCPUs,_with_the_last_two_starting_from_r²SCAN's_orbitals": {"the start in PBEsol": 338, "r²SCAN": 592, "LAK": 634, "HSE06": 3445}, "run_times": ["r²SCAN ground state, with core levels and field gradients, in VASP, 2 runs (174 atoms): 697 to 759 s each on 16 vCPUs (AMD EPYC).", "single points with a core hole in r²SCAN, then LAK, then HSE06, in VASP, 2 runs (174 atoms): 4,763 to 5,258 s each on 16 vCPUs (AMD EPYC).", "LAK ground state, with core levels and field gradients, in VASP (174 atoms): 993 s on 16 vCPUs (AMD EPYC).", "HSE06 ground state, with core levels and field gradients, in VASP (174 atoms): 3,854 s on 16 vCPUs (AMD EPYC)."]}